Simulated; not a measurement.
{"what": "Modifying a surface, as before an etch: added H, on bare Cu(110)", "coverage": "12 H atoms in the cell, which is 16.7 per nm², or 3/2 for each (1×1) cell of the unreconstructed face", "series": "The coverage changes, through 1, 2, 4, 6, 8, 12 and 16 in the cell.", "method": "Plane-wave PAW DFT in our DFT code, with a smooth cutoff centred on 570 eV, a Γ-centred 3×5 mesh, a dipole correction, and Gaussian smearing of 0.2 eV, extrapolated to zero. Slabs and gases were relaxed in r²SCAN+rVV10. RPBE and rev-vdW-DF2 are single points on the r²SCAN+rVV10 structures and lattice, and of those only rev-vdW-DF2 has dispersion. The cell keeps the untreated lattice, so a modified layer can be strained. Energies have no zero-point, thermal or spin–orbit terms, and none is a barrier. Each slab's energy had a search for lower electronic states, spin-polarised ones included. Each gas is the lowest of a few shapes, in each functional's own lowest spin, which needn't be the measured ground state.", "starting_surface": "Cu₆₄, over 71.7 Å². The slab was cut from the bulk crystal, with 8 atomic layers. The lowest 3 are held at the bulk's places.", "search": "Basin hopping with short anneals, on the learned potentials PET-MAD-XS and PET-MAD-S (1.6), which have no spin, tried 16,385 structures, with the added atoms on the surface, in its bonds and beneath it. From the lowest, 200 more were tried on another learned potential. The lowest structures with other added elements were also tried here, first on a learned potential. The surface's own atoms could move, but none was added or lost. A structure didn't count if a molecule had come off (but for a hydride that hydrogen bonds hold), if two like added atoms had bonded, if one lay among the held atoms, or if it stood over 6 Å above the starting top. DFT calculated 20 of them and relaxed 4, with PET-MAD-S choosing the optimiser's steps. DFT ranked them without spin, apart from the few that had a search for lower states. The lowest in this cell needn't be the real surface's form, nor one that it can reach.", "known_errors": "This kind's check against measurements passed for structures, and missed for energies and levels. In r²SCAN+rVV10, 25 bond lengths of adatoms on metals, Si and Ge were off by a mean 1.3% (0.03 Å), and the commonest site was right in all 30 layers, though for I on Ni(100) the lowest structure was a rebuilt one, and not the measured overlayer. It overbound H, O, Cl and I on metals by a mean 12% of the bond to the free atom (0.41 eV in 14 cases, against a mark of 8%), and by 28% in the four with a halogen. On those 14, rev-vdW-DF2 erred by 12% and RPBE by 5%. They take the lowest calculated coverage, which can be below the measured one. In r²SCAN+rVV10, eight changes of a work function, ionisation energy or electron affinity were off by a mean 38% (0.51 eV, against a mark of 25%), and 11 of 12 measured signs were right. The largest error was 87% (2.6 eV), for O on diamond, where the search found a rebuilt layer that the real surface needn't have. Against nine measured enthalpies of reactions among main-group gases, the bare electronic energies were off by a mean 2% (0.16 eV) in r²SCAN+rVV10, 8% in RPBE, 5% in rev-vdW-DF2 and 2% in HSE06. Against four of tungsten's fluorides, which also lack spin–orbit coupling, r²SCAN+rVV10 overbound by a mean 7% (0.9 eV). Removal energies haven't been checked against measurements, and aren't etch rates. They can jump by several eV between coverages, with how well the hole heals. Of about 1,600 whose remaining atoms another calculation also reached, a fifth were over 10% lower with the rest in its lowest known form. RPBE's removal energies can be far below the others'. In one test each on Si, TiN and HfO₂, relaxing the slabs in RPBE at its own volume raised them by 1, 5 and 19% (up to 0.65 eV), which closed under a fifth of that difference. A second search, twice as hard and from another seed, ended over 0.05 eV a cell above or below the first in 3 of 78 plain overlayers, and in 33 of 76 rebuilt layers. Those 33 differed by a median 3% of the mean reaction energy (0.04 eV), and four by over 10%. On the same structures and one k-point, VASP differed from our DFT code by a mean 0.7% in both 173 reaction energies (0.01 eV) and 100 removal energies (0.03 eV). Lower structures can still have been missed. A rebuilt layer's shift of levels depends on the structure that its search ended in, which all the methods share. In 76 such layers a second search moved it by a mean 22% (0.24 eV) in r²SCAN+rVV10, and by up to 2 eV, with a change of sign. It moved 78 plain overlayers' shifts by a mean 4%, and seven of those by 0.05 to 0.5 eV.", "lowest_structure_in_r²SCAN+rVV10": "Back bonds broken in the cell: 10. Added atoms that lie beneath a neighbour: 1. Atoms other than H, N, O, S and halogens that lie over 1.2 Å from the starting places that they best match: 2 Cu (up to 4.3 Å). New bonds among the surface's own atoms: 7 Cu–Cu. A structure with no broken back bond, and no added atom beneath a neighbour, is within 0.01 eV for each added atom, which is too near to rank.", "reaction_energies_eV (negative is downhill)": [{"reaction": "1/2 H₂(g) → H(surface)", "mean_from_the_starting_surface": {"r²SCAN+rVV10": -0.22, "RPBE": 0.05, "rev-vdW-DF2": -0.08}, "methods_on_its_sign": "they disagree, though the two with dispersion agree", "mean_from_8_to_12_in_the_cell": {"r²SCAN+rVV10": -0.03, "RPBE": 0.23, "rev-vdW-DF2": 0.1}}, {"reaction": "H(g) → H(surface)", "mean_from_the_starting_surface": {"r²SCAN+rVV10": -2.55, "RPBE": -2.24, "rev-vdW-DF2": -2.51}, "methods_on_its_sign": "they agree"}], "taking_off_an_atom": {"about": "The energy to take one atom of the surface into the gas, alone or with ligands from within 5 Å. PET-MAD-S ranked up to 12 unlike atoms that have enough within that reach, mostly with only their own and the nearest others, and DFT relaxed what the easiest of those left behind. That had no further search, so each value is an upper bound on its reaction's energy in this cell. A lone atom was taken from a modified site. Bonds and moves are net changes, since a like atom can drop into the hole. Only these products were tried.", "from_this_surface": [{"leaves_as": "Cu(g)", "its_unpaired_electrons_in_r²SCAN+rVV10": 1, "energy_eV": {"r²SCAN+rVV10": 4.21, "RPBE": 3.17, "rev-vdW-DF2": 3.69}, "methods_on_the_sign": "they agree", "bonds_cut": {"Cu–Cu": 5, "Cu–H": 2}, "net_bonds_gained_by_the_rest": {"Cu–H": 1}, "atoms_tried": 12, "largest_move_of_the_rest_Å": 1.35}, {"leaves_as": "CuH(g)", "its_unpaired_electrons_in_r²SCAN+rVV10": 0, "energy_eV": {"r²SCAN+rVV10": 3.42, "RPBE": 2.26, "rev-vdW-DF2": 2.84}, "methods_on_the_sign": "they agree", "bonds_cut": {"Cu–Cu": 5, "Cu–H": 2}, "net_bonds_gained_by_the_rest": {"Cu–H": 1}, "its_ligands": "It had 1 of its 1 ligand already.", "atoms_tried": 12, "largest_move_of_the_rest_Å": 1.19}], "from_the_starting_surface": [{"leaves_as": "Cu(g)", "its_unpaired_electrons_in_r²SCAN+rVV10": 1, "energy_eV": {"r²SCAN+rVV10": 4.51, "RPBE": 3.31, "rev-vdW-DF2": 3.91}, "methods_on_the_sign": "they agree", "bonds_cut": {"Cu–Cu": 7}, "atoms_tried": 3, "largest_move_of_the_rest_Å": 0.06}]}, "the_modified_layer": {"about": "All in r²SCAN+rVV10, as means over each group. For the surface's own atoms, two numbers are the values before and after the modification. Bonds are judged by distance. A back bond joins two of the starting surface's atoms, other than H and terminal groups, and counts as broken once it's 25% longer or another atom has gone into it. ICOHP (more negative for a stronger covalent bond, and not a bond energy) and the bond order ICOBI come from our DFT code's own, still provisional projection, and compare only between bonds of the same elements. Bader's charges are left out where their basins are in doubt. Löwdin's depend on the projection, and show only trends.", "added_atoms": [{"atoms": "7 H, bonded to 3 Cu", "height_over_those_Å": 0.83, "Bader_charge_e": -0.3, "Löwdin_charge_e": -0.38, "H–Cu": {"length_Å": 1.718, "range_Å": [1.61, 2.01], "ICOHP_eV": -1.33, "ICOBI": 0.17}}, {"atoms": "3 H, bonded to 4 Cu", "height_over_those_Å": 0.58, "Bader_charge_e": -0.3, "Löwdin_charge_e": -0.41, "H–Cu": {"length_Å": 1.769, "range_Å": [1.73, 1.82], "ICOHP_eV": -1.07, "ICOBI": 0.12}}, {"atoms": "1 H, bonded to 5 Cu, with at least one of those over 0.6 Å above it", "height_over_those_Å": 0.39, "Bader_charge_e": -0.28, "Löwdin_charge_e": -0.39, "H–Cu": {"length_Å": 1.826, "range_Å": [1.73, 1.91], "ICOHP_eV": -0.95, "ICOBI": 0.11}}, {"atoms": "1 H, bonded to 2 Cu", "height_over_those_Å": 0.64, "Bader_charge_e": -0.3, "Löwdin_charge_e": -0.37, "H–Cu": {"length_Å": 1.619, "range_Å": [1.57, 1.67], "ICOHP_eV": -1.91, "ICOBI": 0.28}}], "lowest_and_highest_added_atom_over_the_starting_top_Å": [-1.18, 1.43], "mean_distance_to_the_nearest_like_added_atom_Å": {"H": 2.54}, "the_surface's_atoms": [{"atoms": "2 Cu, bonded to 1 H of the added atoms", "rise_Å": 0.02, "Bader_charge_e": [0.02, 0.08], "change_of_Löwdin_charge_e": 0.1, "back_bonds_an_atom": {"before": 12.0, "kept": 11.5, "broken": 0.5}, "kept_back_bonds": {"to": "Cu", "length_Å": [2.52, 2.526], "ICOHP_eV": [-0.83, -0.79], "ICOBI": [0.102, 0.1]}}, {"atoms": "7 Cu, bonded to 2 H of the added atoms", "rise_Å": 0.36, "Bader_charge_e": [-0.01, 0.2], "change_of_Löwdin_charge_e": 0.22, "back_bonds_an_atom": {"before": 10.0, "kept": 7.7, "broken": 2.3, "new": {"Cu": 1.1}}, "kept_back_bonds": {"to": "Cu", "length_Å": [2.515, 2.526], "ICOHP_eV": [-0.84, -0.74], "ICOBI": [0.111, 0.1]}}, {"atoms": "8 Cu, bonded to 3 H of the added atoms", "rise_Å": 0.11, "Bader_charge_e": [-0.01, 0.27], "change_of_Löwdin_charge_e": 0.33, "back_bonds_an_atom": {"before": 8.0, "kept": 7.6, "broken": 0.4, "new": {"Cu": 0.6}}, "kept_back_bonds": {"to": "Cu", "length_Å": [2.488, 2.536], "ICOHP_eV": [-0.9, -0.67], "ICOBI": [0.131, 0.098]}}], "broken_back_bonds_in_the_cell": 10}, "levels_eV": {"work_function_before_and_after": {"r²SCAN+rVV10": [4.54, 4.59], "RPBE": [4.3, 4.37], "rev-vdW-DF2": [4.73, 4.75]}, "its_change": {"r²SCAN+rVV10": 0.05, "RPBE": 0.07, "rev-vdW-DF2": 0.02}}, "other_structures": {"others_that_r²SCAN+rVV10_relaxed_to_within_0.01_to_0.2_eV_a_cell": 2, "some_with_other_sites_or_bonds (which needn't be the next lowest)": [{"r²SCAN+rVV10_energy_above_this_one_eV_a_cell": 0.11, "added_atoms": "4 H bonded to 2 Cu; 4 H bonded to 3 Cu; 4 H bonded to 4 Cu. Broken bonds of the surface's own: 0."}]}, "structure": {"about": "Relaxed in r²SCAN+rVV10, in Cartesian Å, and without its 32 deepest atoms.", "cell": [[10.07, 0.0, 0.0], [0.0, 7.121, 0.0], [0.0, 0.0, 28.0]], "added": ["H 1.05 3.39 12.15", "H 1.21 0.18 12.12", "H 3.91 0.23 12.09", "H 3.80 3.41 12.05", "H 8.81 1.06 11.25", "H 6.26 1.11 11.23", "H 10.06 5.37 10.84", "H 2.56 5.31 10.82", "H 7.54 5.52 10.82", "H 5.04 5.44 10.76", "H 8.83 3.51 9.72", "H 6.24 3.54 9.55"], "others": ["Cu 1.25 1.81 11.98", "Cu 3.91 1.85 11.93", "Cu 2.54 0.00 10.96", "Cu 2.60 3.57 10.90", "Cu 0.02 0.02 10.86", "Cu 5.04 0.01 10.83", "Cu 0.11 3.59 10.80", "Cu 7.54 0.07 10.78", "Cu 8.81 5.36 9.65", "Cu 6.30 5.32 9.65", "Cu 3.79 5.35 9.60", "Cu 8.85 1.76 9.60", "Cu 1.31 5.39 9.58", "Cu 6.25 1.78 9.58", "Cu 1.31 1.77 9.48", "Cu 3.75 1.78 9.47", "Cu 7.54 3.54 8.34", "Cu 5.02 3.56 8.31", "Cu 2.52 3.58 8.29", "Cu 0.00 3.56 8.28", "Cu 2.53 0.00 8.28", "Cu 0.01 7.11 8.27", "Cu 5.03 7.12 8.26", "Cu 7.56 0.00 8.25", "Cu 8.80 5.34 7.05", "Cu 8.81 1.77 7.05", "Cu 6.30 5.35 7.04", "Cu 3.78 5.33 7.04", "Cu 6.30 1.77 7.04", "Cu 1.25 5.34 7.04", "Cu 3.79 1.79 7.01", "Cu 1.25 1.78 7.01"]}, "run_times": ["r²SCAN+rVV10 relaxation of the starting surface in our DFT code, with other functionals' single points (64 atoms): 1,625 s on 16 vCPUs (AMD EPYC).", "r²SCAN+rVV10 relaxations of a gas in our DFT code, with other functionals' single points, 4 runs (1 to 2 atoms): 29 to 164 s each on 8 vCPUs (AMD EPYC).", "relaxations with the treatment undone, on the learned potential PET-MAD-S (1.6): 94 s on 32 vCPUs (Intel Xeon).", "r²SCAN+rVV10 relaxations of the surfaces that products leave behind, in our DFT code, with other functionals' single points, 2 runs (63 to 74 atoms): 877 to 3,356 s each on 32 vCPUs (AMD EPYC, Intel Xeon).", "basin hopping on the learned potentials PET-MAD-XS and PET-MAD-S (1.6), 2 runs (76 atoms): 1,066 to 1,252 s each on 16 vCPUs (AMD EPYC).", "random changes to structures, with no calculation: 6 s on 4 vCPUs (Intel Xeon).", "relaxations with a learned potential, and not DFT, 2 runs (76 atoms): 1 to 23 s each on one shared H100.", "r²SCAN+rVV10 relaxations of a coverage's candidates in our DFT code, with other functionals' single points (76 atoms): 5,257 s on 32 vCPUs (Intel Xeon)."]}